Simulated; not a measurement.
{"step": "MoO2F2* → MoOF2* + O*", "face": "Mo(110)", "about": "Part of a network of reactions for the thermal atomic layer deposition of Mo on itself. The slab was cut from the crystal at rev-vdW-DF2's lattice (a = 3.149 Å), and is 6.7 Å thick, with its lowest 50% of atoms held. In rev-vdW-DF2's tests of this slab with Cl, CO and an adatom, a finer k-mesh than the energies' moved an energy of adsorption by up to 0.03 eV (1.5%), a wider cell (where the site was the same) by 0.02 eV (0.8%), and more held layers by 0.02 eV (0.9%), where the percentages are of those energies' mean size. ", "method": "Plane-wave PAW DFT in our DFT code. rev-vdW-DF2 made the structures and vibrations, from starts that learned potentials proposed, and r²SCAN+rVV10, optB88-vdW and RPBE are single points on those structures. optB88-vdW is close kin to rev-vdW-DF2, so their agreement shows little, and RPBE has no dispersion, so it binds large fragments too weakly. A star marks what is adsorbed. Each fragment is alone in its cell on a clean face, where a film that grows is crowded and rough. Energies are electronic, with no zero-point energy unless they say so. The slab is Mo64, with its lowest 32 atoms held, in a cell of 1.12 nm² by 22.5 Å, with a dipole correction. Its k-mesh is 2×2 shifted for structures and 3×3 for energies, which are extrapolated from a Gaussian smearing of 0.2 eV. Each energy had a search for lower electronic states. rev-vdW-DF2's also tested for a magnet, and the other methods have spin only where it found one. Wavenumbers are with the slab held still, so by the reduced mass the stretch of a bond to one of its atoms is too low, by up to about half where that atom is much the lighter. Reactants and products are each at their lowest found, and apart, from runs that aren't among those timed here. For a metal complex that any cycle doses, a whole silane, H2, O2, O3 and N2O, that is only among the forms in which it lands from the gas. Free molecules and solids were relaxed in rev-vdW-DF2 too, in cells and meshes of their own, and each method has one cutoff for them and the slab. Atoms count as bonded within 1.22 times the sum of their covalent radii plus 0.1 Å, and hollows of different stacking aren't told apart.", "search": "The learned potential PET-MAD began 18 scans and 40 guesses with the bonds half made, and refined the lowest, which it also tried at 24 other places. Another learned potential climbed from 32 copies of the lowest tops. DFT tried 4 of the lowest paths, and a lower one may exist. Moves between sites and conformers are taken to be faster than the step. One calculator jumped between all these structures, which is the likely cause of any warning on its trajectory's energy.", "known_errors": ["Against 15 barriers of small molecules on Ru, Rh, Ir and NiAl, derived from measurements (three are those of functionals that match molecular beams, one of them RPBE), the mean absolute error was 0.41 eV (46% of the mean size) in rev-vdW-DF2, 0.50 (55%) in r²SCAN+rVV10, 0.35 (39%) in optB88-vdW and 0.16 (18%) in RPBE. On average rev-vdW-DF2 put the 7 from the gas 0.56 eV (77%) too low, the 5 splittings on the surface 0.29 eV (31%) too low and the 3 recombinations 0.28 eV (22%) too high. In rev-vdW-DF2, 29 differences between them of over 0.2 eV (0.87 on average) were 58% off, and 86% had the right sign. So rev-vdW-DF2 missed our pass mark (0.2 eV and 25%, with differences under 50% off and 85% right in sign). RPBE met it. Trends between faces are barely tested. No measured case had a halogen, a precursor or a large ligand, or was on Mo or a silicide.", "In all 26 whole reactions that were checked against tabulated enthalpies (of metal halides, carbonyls and RuO₄), all four methods put the way from the gaseous precursor to the film too far uphill, by a mean 1.6 to 1.9 eV a molecule (47% to 57% of the mean size). Their spread doesn't show this error, and how it's shared among the steps is unknown.", "A random 162 steps were searched again on PET-MAD alone, about three times as hard and from another seed. In rev-vdW-DF2 its top was over 0.1 eV lower (about 14% of a typical barrier) in 24, and that much higher in 11. Only 10 of the lower ones were converged saddles that lead to the products, and those were at most 0.5 eV lower.", "As a test of the program alone, VASP made r²SCAN+rVV10 single points on the same structures for 1099 steps of smaller fragments without spin. Its barriers differed from our DFT code's by a mean 0.004 eV (0.6% of their mean size), and by at most 0.03."], "outcome": "The top is a saddle that was converged on DFT's forces, with a negative curvature along its mode. DFT relaxations from its two sides gave the structures before and after it. Those could stop at 0.05 eV/Å, so either may be a shelf and no true minimum.", "top_above_the_reactants_eV": {"rev-vdW-DF2": 0.22, "r²SCAN+rVV10": 0.19, "optB88-vdW": 0.18, "RPBE": 0.19, "range": "0.04 eV, 21% of their mean size (0.04 eV without RPBE)"}, "top_above_the_free_molecule_eV": {"rev-vdW-DF2": -3.84, "r²SCAN+rVV10": -4.35, "optB88-vdW": -3.9, "RPBE": -2.32, "range": "2.03 eV, 56% of their mean size (0.51 eV without RPBE)", "signs": "agree"}, "reaction_energy_eV": {"rev-vdW-DF2": -0.38, "r²SCAN+rVV10": -0.44, "optB88-vdW": -0.4, "RPBE": -0.38, "range": "0.06 eV, 15% of their mean size (0.06 eV without RPBE)", "signs": "agree"}, "rates": {"about": "By transition-state theory, at kT/h over the highest in free energy of the top and the two sides, with no tunnelling, diffusion or count of equivalent paths. Where two fragments meet, a constant is per site, and is to be multiplied by both coverages. The adsorbate's atoms vibrate harmonically on a rigid slab, with imaginary modes and those under 50 cm⁻¹ raised to that, which understates the entropy of what is loosely bound.", "°C": [200, 300, 400], "forward": {"rev-vdW-DF2_zero_point_change_to_the_top_eV": -0.02, "rev-vdW-DF2_prefactor_over_the_top_at_300_°C_per_s": "4.0e+12", "log10_rate_constant_per_s": {"rev-vdW-DF2": [10.5, 10.9, 11.2], "r²SCAN+rVV10": [10.8, 11.2, 11.4], "optB88-vdW": [10.9, 11.2, 11.4], "RPBE": [10.8, 11.2, 11.4], "range": [0.4, 0.3, 0.2], "range_without_RPBE": [0.4, 0.3, 0.2]}}, "backward": {"rev-vdW-DF2_zero_point_change_to_the_top_eV": -0.01, "rev-vdW-DF2_prefactor_over_the_top_at_300_°C_per_s": "2.4e+12", "log10_rate_constant_per_s": {"rev-vdW-DF2": [6.1, 7.3, 8.0], "r²SCAN+rVV10": [5.8, 7.0, 7.8], "optB88-vdW": [6.3, 7.4, 8.1], "RPBE": [6.4, 7.5, 8.2], "range": [0.6, 0.5, 0.4], "range_without_RPBE": [0.5, 0.4, 0.3]}}, "from_the_gas": {"about": "Of an ideal gas that is trapped at every collision, and then either leaves or takes this step, on 15 sites a nm².", "collisions_per_site_and_s_at_10_Pa": [6300.0, 5700.0, 5300.0], "log10_chance_per_collision": {"rev-vdW-DF2": [0.0, 0.0, 0.0], "r²SCAN+rVV10": [0.0, 0.0, 0.0], "optB88-vdW": [0.0, 0.0, 0.0], "RPBE": [0.0, 0.0, 0.0], "range": [0.0, 0.0, 0.0], "range_without_RPBE": [0.0, 0.0, 0.0]}}}, "in_rev-vdW-DF2": {"apart": {"MoO2F2*": "Mo to 4 Mo; O to 3 Mo (×2)", "MoOF2*": "Mo to 4 Mo; F to 1 Mo; O to 3 Mo", "O*": "O to 3 Mo"}, "along_the_path": {"before": {"eV_against_the_top_on_the_structures_mesh": -0.01, "parting_Mo1–O4_Å": 2.34, "bonded": "Mo to 5 Mo; F to 1 Mo; O to 3 Mo; O to 2 Mo"}, "top": {"eV_against_the_top_on_the_structures_mesh": 0.0, "parting_Mo1–O4_Å": 2.65, "bonded": "Mo to 4 Mo; F to 1 Mo; O to 3 Mo; O to 2 Mo"}, "after": {"eV_against_the_top_on_the_structures_mesh": -0.36, "parting_Mo1–O4_Å": 3.53, "bonded": "Mo to 4 Mo; F to 1 Mo; O to 3 Mo; O to 2 Mo"}}, "at_the_top": {"bonds_to_the_slab_Å": {"Mo1–Mo(s)": [2.35, 2.81, 3.15, 3.32], "F2–Mo(s)": [2.24], "O4–Mo(s)": [2.05, 2.11, 2.11], "O5–Mo(s)": [2.09, 2.14]}, "own_bonds_Å": {"Mo1–F2": 2.03, "Mo1–F3": 1.88, "Mo1–O5": 1.93}, "bader_charge_e": -1.98, "bader_charges_e": {"Mo1": 1.49, "F2": -0.69, "F3": -0.62, "O4": -1.1, "O5": -1.06}, "work_function_eV": {"clean": 4.84, "with_it": 5.19}, "d_band_centre_of_the_bonded_atoms_when_clean_eV": -0.21, "largest_move_of_a_slab_atom_Å": 0.21, "wavenumbers_cm-1": "10i 82 92 135 164 195 239 255 281 351 397 429 448 539 632", "structure_Å": "Mo1 0.00 0.00 2.03; F2 -1.13 1.66 2.31; F3 -0.64 -1.13 3.40; O4 1.55 -2.03 1.33; O5 1.59 1.04 1.69; Mo(s) -0.90 -0.46 -0.09; Mo(s) -1.71 2.17 0.20; Mo(s) 2.03 -0.37 0.13; Mo(s) 1.06 2.18 0.03; Mo(s) 0.17 -2.93 0.12; Mo(s) 2.92 -2.99 0.07"}}, "doubts": ["Some of these results are doubtful; see the notes after them."], "notes_on_the_results": {"doubts": ["On PET-MAD the molecule broke as it landed in 37 of 112 tries, so it probably also has a faster way to split than this one."]}, "run_times": ["a search for a fragment's poses with the learned potential PET-MAD (69 atoms): 888 s on 16 vCPUs (AMD EPYC).", "a search for a step's saddles with the learned potential PET-MAD (69 atoms): 551 s on 16 vCPUs (AMD EPYC).", "rev-vdW-DF2 search for a saddle and its ends in our DFT code, with the learned potential PET-MAD choosing the steps, 2 runs (69 atoms): 471 to 1,497 s each on 16 vCPUs (AMD EPYC).", "rev-vdW-DF2 relaxation of a slab in our DFT code (64 atoms): 29 s on 16 vCPUs (AMD EPYC).", "rev-vdW-DF2 single point on a slab in our DFT code, with a search for lower electronic states, 3 runs (64 to 69 atoms): 19 to 612 s each on 16 vCPUs (AMD EPYC).", "r²SCAN+rVV10 single point on a slab in our DFT code, with a search for lower electronic states, 2 runs (64 to 69 atoms): 123 to 278 s each on 16 vCPUs (AMD EPYC).", "optB88-vdW single point on a slab in our DFT code, with a search for lower electronic states, 2 runs (64 to 69 atoms): 37 to 70 s each on 16 vCPUs (AMD EPYC).", "RPBE single point on a slab in our DFT code, with a search for lower electronic states, 2 runs (64 to 69 atoms): 32 to 46 s each on 16 vCPUs (AMD EPYC).", "searches for saddles and their ends with a learned potential, and not DFT (69 atoms): 18 s on one shared H100.", "rev-vdW-DF2 force constants of an adsorbate by finite differences in our DFT code (69 atoms): 473 s on 16 vCPUs (AMD EPYC)."]}